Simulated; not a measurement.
{"series": "Capture at the (+1/0) level of Se on a group-IV site, in several hosts", "what_changes": "the host", "about": "These values are gathered from the members' own records, and the series may have further members that aren't given here. A pair of members is compared in the methods that have both. The methods disagree on it if two put it in opposite orders, each by more than any stated margin, and it's otherwise too close to tell if one is within that margin. Signs are counted likewise. A percentage is null where the mean size is within the margin. Agreement between methods doesn't show that they're right.", "quantities": [{"quantity": "the level above the valence band, in eV", "methods_and_checks": ["DFT, in supercells of 120 to 224 sites, with the screened hybrid HSE06, r²SCAN with 1/ε∞ of exact exchange (DD-r²SCAN), the middle-range hybrid HISS and plain r²SCAN. Each has its own band edges and its own curves, along the line between the two charges' minima. A small v is a vacancy. HSE06's levels passed their lab check, missing 55 measured ones, mostly in Si, Ge and GaN, by 0.13 eV on average (10% of the gap), while HISS's and r²SCAN's failed it. HSE06's differences within a host missed by 0.14 eV, nearly their own mean size, its only three in oxides were about 0.4 eV too shallow, and no gate oxide or silicon nitride was checked."], "members": [{"member": "Se_Ge in germanium", "HSE06": 0.58, "DD-r²SCAN": 0.49, "HISS": 0.82, "r²SCAN": 0.29}, {"member": "Se_Si in SiGe, ordered as zinc blende (the real alloy is random)", "DD-r²SCAN": 0.74, "HISS": 1.04, "r²SCAN": 0.51}, {"member": "Se_Si in silicon", "DD-r²SCAN": 0.86, "HISS": 1.19, "r²SCAN": 0.58}, {"member": "Se_C in 4H-SiC", "note": "It lies on the hexagonal site of C.", "HSE06": 2.74, "DD-r²SCAN": 2.93, "HISS": 3.17, "r²SCAN": 2.33}, {"member": "Se_C in diamond", "HSE06": 3.86, "DD-r²SCAN": 4.08, "HISS": 4.47, "r²SCAN": 3.27}]}, {"quantity": "the mean of the two charges' relaxation energies, in eV", "methods_and_checks": ["DFT, in supercells of 120 to 224 sites, with the screened hybrid HSE06, r²SCAN with 1/ε∞ of exact exchange (DD-r²SCAN), the middle-range hybrid HISS and plain r²SCAN. Each has its own band edges and its own curves, along the line between the two charges' minima. A small v is a vacancy. These missed their lab check: 20 in HSE06, mostly in GaN, were too large by 0.17 eV on average (53% of their mean), as an offset and not a factor, though changes within a host were good to 28%."], "members": [{"member": "Se_Ge in germanium"}, {"member": "Se_Si in SiGe, ordered as zinc blende (the real alloy is random)", "HSE06": 0.02, "DD-r²SCAN": 0.03, "HISS": 0.03, "r²SCAN": 0.02}, {"member": "Se_Si in silicon", "HSE06": 0.02, "DD-r²SCAN": 0.02, "HISS": 0.02, "r²SCAN": 0.02}, {"member": "Se_C in 4H-SiC", "note": "It lies on the hexagonal site of C.", "HSE06": 0.43, "DD-r²SCAN": 0.49, "HISS": 0.55, "r²SCAN": 0.38}, {"member": "Se_C in diamond", "HSE06": 0.41, "DD-r²SCAN": 0.41, "HISS": 0.46, "r²SCAN": 0.35}]}, {"quantity": "the classical barrier to capturing an electron, in eV, where the level is in the gap and the curves give one under 2.5", "methods_and_checks": ["DFT, in supercells of 120 to 224 sites, with the screened hybrid HSE06, r²SCAN with 1/ε∞ of exact exchange (DD-r²SCAN), the middle-range hybrid HISS and plain r²SCAN. Each has its own band edges and its own curves, along the line between the two charges' minima. A small v is a vacancy. These missed their lab check: half of 16 in HSE06 were 0.12 to 2.3 eV where the measured activation energy is under 0.09, so a high one doesn't show that the real capture is slow."], "members": [{"member": "Se_Ge in germanium", "note": "HSE06's is 0.9 to 2.3, by where the extension begins."}, {"member": "Se_Si in SiGe, ordered as zinc blende (the real alloy is random)", "note": "HSE06's, DD-r²SCAN's, HISS's and r²SCAN's rest on an extended curve."}, {"member": "Se_Si in silicon", "note": "HSE06's, DD-r²SCAN's, HISS's and r²SCAN's rest on an extended curve."}, {"member": "Se_C in 4H-SiC", "note": "It lies on the hexagonal site of C. HSE06's, DD-r²SCAN's and HISS's rest on an extended curve.", "DD-r²SCAN": 0.04, "r²SCAN": 0.0}, {"member": "Se_C in diamond", "note": "HSE06's and HISS's rest on an extended curve."}]}, {"quantity": "the classical barrier to capturing a hole, in eV, where the level is in the gap and the curves give one under 2.5", "methods_and_checks": ["DFT, in supercells of 120 to 224 sites, with the screened hybrid HSE06, r²SCAN with 1/ε∞ of exact exchange (DD-r²SCAN), the middle-range hybrid HISS and plain r²SCAN. Each has its own band edges and its own curves, along the line between the two charges' minima. A small v is a vacancy. These missed their lab check: half of 16 in HSE06 were 0.12 to 2.3 eV where the measured activation energy is under 0.09, so a high one doesn't show that the real capture is slow."], "members": [{"member": "Se_Ge in germanium", "note": "HSE06's is over 2.5."}, {"member": "Se_Si in SiGe, ordered as zinc blende (the real alloy is random)", "note": "HSE06's is over 2.5."}, {"member": "Se_Si in silicon", "note": "HSE06's is over 2.5."}, {"member": "Se_C in 4H-SiC", "note": "It lies on the hexagonal site of C."}, {"member": "Se_C in diamond", "note": "HSE06's is over 2.5."}]}]}